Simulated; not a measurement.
{"formula": "SrPt2GaSi", "space_group": "P4/nmm", "property": "orbital make-up of the electronic states", "method": {"name": "r²SCAN, with Löwdin's projections of the states", "program": "our DFT code", "known_error": "In our tests on 61 crystals, our DFT code and VASP agreed within 0.05 eV on a centre and 1 point on a share nine times in ten, but another choice of orbitals often changes a share by 10 to 60% of itself, and typically moves a centre by 0.1 eV, or by 0.3 for an early metal's d and 0.7 for a metal's p."}, "notes": ["Our DFT code projects the states on free atoms' orbitals, made orthogonal by Löwdin's method, and our own script averages over energy, so counts and shares are approximate.", "A shell's centre is the mean energy of the middle 80% of its filled states, over all its element's atoms, and its marks are the means around their 10% and 90% points. Its count includes its share of the bonds, so a formally empty shell has one too.", "Energies are from the Fermi level, and states are counted down to −12 eV, or −17 for Ga 4s, Ga 4p and Si 3p. A shell may have gaps between its marks, so its centre is a mean and needn't be a level. Weight in a distant band can pull a mark far out, and the centre too.", "Densities of states are of both spins, and are converged to about 5%, except beside narrow peaks and in dips. Those at the Fermi level are averaged over about 0.1 eV, so beside a steep edge they take in its tail.", "The rest of the states lies in shells that aren't named, such as most elements' outer s, or in no orbital, as between the atoms. Most metals' empty p shells aren't projected on, so their neighbours' counts and shares take in part of that weight.", "The empty d shell of Sr is projected on for the shares, and not for the counts.", "The d shell of Sr is wide enough to take in part of the neighbours' states, so its weight at the Fermi level can be too high.", "These states are calculated without spin–orbit coupling, which would split Pt 5d."], "structure": {"origin_choice": 2, "cell": {"a": 4.34, "c": 10.08}, "sites": [["Sr", "2c", 0.25, 0.25, 0.2491], ["Pt", "2a", 0.75, 0.25, 0], ["Pt", "2c", 0.25, 0.25, 0.6407], ["Ga", "2b", 0.75, 0.25, 0.5], ["Si", "2c", 0.25, 0.25, 0.8807]], "relaxed_in": "r²SCAN", "starting_structure": "a calculated one from the Open Quantum Materials Database"}, "values": {"filled_shells": {"Pt 5d": {"electrons_per_atom": 9.1, "centre_eV": -3.88, "lower_mark_eV": -5.8, "upper_mark_eV": -2.2}, "Ga 4s": {"electrons_per_atom": 1.3, "centre_eV": -6.52, "lower_mark_eV": -9.1, "upper_mark_eV": -1.5}, "Ga 4p": {"electrons_per_atom": 2.2, "centre_eV": -3.36, "lower_mark_eV": -7.4, "upper_mark_eV": -0.3}, "Si 3p": {"electrons_per_atom": 3.0, "centre_eV": -4.1, "lower_mark_eV": -6.4, "upper_mark_eV": -0.6}}, "states_at_the_fermi_level_per_eV_per_atom": 0.54, "mean_states_per_eV_per_atom_in_ranges_from_the_fermi_level": {"−1.5 to 0 eV": 0.41, "−0.3 to 0 eV": 0.53, "0 to 0.3 eV": 0.55, "0 to 1.5 eV": 0.4}, "shares_at_the_fermi_level_percent": {"Pt 5d": 25, "Ga 4p": 24, "Sr 4d": 20, "Si 3p": 17, "Ga 4s": 2, "the rest": 12}, "states_at_the_fermi_level_per_eV_per_atom_of_its_element": {"Sr 4d": 0.54, "Pt 5d": 0.34, "Ga 4s": 0.047, "Ga 4p": 0.65, "Si 3p": 0.47}}, "ground_state": {"method": "r²SCAN", "program": "our DFT code", "energy_above_hull_meV_per_atom": 0, "magnetic_order": "none"}, "notes_on_the_results": {"notes": ["Within 1.5 eV of the Fermi level the density of states, per eV and atom and averaged over about 0.1 eV, is highest (0.57) at +0.15 eV. Within 1.5 eV of the Fermi level it is lowest (0.25) at −1.05 eV."]}, "run_times": {"this_property": ["Our DFT code, r²SCAN single point with density of states, 2 runs (10 atoms, 256 k-points, 1,575-point k-mesh for the density of states): 15 to 17 s each on 16 vCPUs (AMD EPYC).", "Of these, the runs added for the analysis of the shells (methods run: r²SCAN) used 4.5 vCPU-minutes.", "Of these, the runs added for the analysis of the Fermi level (methods run: r²SCAN) used 4.0 vCPU-minutes.", "A calculation may also rest on runs that weren't added for it."]}}